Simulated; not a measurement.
{"formula": "Ca3Au8Si3", "space_group": "C2/m", "property": "Mössbauer parameters", "of": {"nucleus": "197Au"}, "method": {"name": "r²SCAN", "program": "dft", "known_error": "Those of linear gold(I) were 11 to 38% too small, and those of square-planar gold(III) up to 1.9 mm/s off, most of all where the measured one is near zero."}, "notes": ["Spin–orbit coupling is left out, which can move the gradients at and beside Au. In our tests it moved some heavy elements' by next to nothing, and Bi's in Bi₂Se₃ by over half.", "Where the asymmetry is near 1, the signs and Vzz's axis say little.", "The line was fitted to shifts from −1.47 to +2.45 mm/s, so one outside that range may be further off."], "structure": {"cell": {"a": 16.063, "b": 4.515, "c": 8.829, "beta": 121.73}, "sites": [["Ca", "2a", 0, 0, 0], ["Ca", "4i", 0.2881, 0, 0.2669], ["Au", "4i", 0.1229, 0, 0.827], ["Au", "4i", 0.1477, 0, 0.4326], ["Au", "4i", 0.3519, 0, 0.9663], ["Au", "4i", 0.486, 0, 0.6547], ["Si", "2c", 0, 0, 0.5], ["Si", "4i", 0.3348, 0, 0.6793]], "relaxed_in": "r²SCAN", "starting_structure": "a calculated one from the Alexandria database"}, "values": {"sites": {"Au1": {"isomer_shift_mm_per_s": null, "quadrupole_splitting_mm_per_s": 2.44, "Vzz_1e21_V_per_m2": 23.0, "asymmetry": 0.08, "Vzz_axis": "at 89° to its shortest bond (to Si)"}, "Au2": {"isomer_shift_mm_per_s": null, "quadrupole_splitting_mm_per_s": -1.41, "Vzz_1e21_V_per_m2": -12.7, "asymmetry": 0.54, "Vzz_axis": "along b"}, "Au3": {"isomer_shift_mm_per_s": null, "quadrupole_splitting_mm_per_s": 2.58, "Vzz_1e21_V_per_m2": 21.6, "asymmetry": 0.91, "Vzz_axis": "at 81° to its shortest bond (to Si)"}, "Au4": {"isomer_shift_mm_per_s": null, "quadrupole_splitting_mm_per_s": 1.11, "Vzz_1e21_V_per_m2": 9.45, "asymmetry": 0.83, "Vzz_axis": "at 63° to its shortest bond (to Si)"}}}, "ground_state": {"method": "r²SCAN", "program": "dft", "energy_above_hull_meV_per_atom": 44, "magnetic_order": "none"}, "notes_on_the_results": {"notes": ["The parameters are for atoms at rest. Velocities are for the γ ray of 77.3 keV. The splitting has the sign of eQVzz, for the ground level's tabulated quadrupole moment Q of +547 mb (Stone, IAEA, INDC(NDS)-0833, 2021). A site's number counts its element's sites in the structure's order.", "At Au1 the isomer shift comes out as +4.25 mm/s.", "At Au2 the isomer shift comes out as +3.66 mm/s.", "At Au3 the isomer shift comes out as +4.29 mm/s.", "At Au4 the isomer shift comes out as +1.37 mm/s.", "By Löwdin's projections in the DFT code, Au1's d orbitals hold 9.68 electrons, and dxy + dx²−y² − (dxz + dyz)/2 − dz² is −0.05, with z along the axis of Vzz; Au2's d orbitals hold 9.59 electrons, and dxy + dx²−y² − (dxz + dyz)/2 − dz² is +0.04, with z along the axis of Vzz; Au3's d orbitals hold 9.66 electrons, and dxy + dx²−y² − (dxz + dyz)/2 − dz² is −0.06, with z along the axis of Vzz. These counts move charge from anions to cations, so they compare only between sites with like neighbours, and to about 0.03 electron. A positive imbalance makes Vzz more positive, but uneven p orbitals, which aren't counted, often outweigh it.", "The isomer shift is against a source in Pt, from the density at the nucleus by a straight line that is fitted to the measured shifts of 12 sites. It misses those by nearly a fifth of their range, so the shift isn't given as a value."]}, "run_times": {"this_property": ["r²SCAN single point with electric field gradients (14 atoms, 784 k-points): 1.7 min on 16 vCPUs (Intel Xeon).", "r²SCAN single point with electric field gradients on a coarser k-mesh as a check (14 atoms, 324 k-points): 44 s on 4 vCPUs (Intel Xeon).", "r²SCAN single point (14 atoms, 324 k-points): 25 s on 16 vCPUs (AMD EPYC).", "Together these used 37 vCPU-minutes."]}}